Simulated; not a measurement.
{"material": "Mo₅Si₃ on AlAs(110)", "family": "metallic compounds on III–V and II–VI semiconductors", "design": {"semiconductor": "AlAs", "face": "(110)", "contact": "Mo5Si3"}, "name": "Mo₅Si₃ on AlAs(110)", "semiconductor": "AlAs", "semiconductor_face": "(110)", "contact": "Mo5Si3", "contact_structure": "relaxed from COD 1537674", "contact_space_group": "I4/mcm", "spin": "none, so any magnetic order is left out", "terminating_element": null, "segregated_element": null, "method": "Periodic cells of alternating semiconductor and contact, each with two interfaces and its own orientation of the contact, which takes the strain. The learned potential PET-MAD chose each cell's endings and arrangement. Our DFT code then relaxed all but the semiconductor's middle in r²SCAN (PAW, 480 eV). A barrier joins r²SCAN's Fermi level to the bulk's HSE06 band edges through the electrostatic potential in that middle, with spin–orbit coupling in the valence edge. It and the interface energy are means of the cell's two interfaces. The interface energy is against the bulk semiconductor and the strained contact, whose strain energy is the learned potential's, at the chemical potentials given, which are in the middle of any range that is left free, and against the pure element for any added atoms. That with no reservoir has each cell at the potentials that favour it least, of those that the two crystals allow. A relaxation has settled once its forces are under 0.12 eV/Å and the next step promises under 0.03 eV, or once they are under 0.35 eV/Å and two steps have gained under 0.03 eV.", "check_against_measurements": {"summary": "This method failed its comparison with measurements on such contacts. Against 47 published barriers of cleanly laid contacts on III–V crystals, nearly all pure metals and two on an antimony-covered face, it was 0.30 eV off (root mean square), and 0.19 eV too low on average. The difference between two contacts on one crystal was 0.22 eV off, which is worse than the 0.17 eV of predicting none, though the difference between two semiconductors under one metal did beat that. These compounds, the ordered alloys and interface energies are unchecked. So these values are this method's, and aren't known to be a real contact's.", "properties": {}}, "notes": ["with one cell, the barrier is that of the arrangement found, and another search could give a different one", "arsenic's chemical potential is against its layers as r²SCAN relaxed them, which lie much further apart than in grey arsenic", "every interface is clean and at 0 K; the search lets the outer 3 to 4 Å of each crystal mix, which for a reactive metal can take up most or all of the contact, as that may be only 11 Å thick", "the search is short and can miss the lowest arrangement, and the barriers have no image lowering or band bending", "the k-mesh is shifted to leave out the zone's centre, so states at a band's very edge aren't sampled; a negative barrier means that the Fermi level lies in the band, and its size is rough", "VASP supplied the band edges' small steps from the k-mesh to the true extrema, and the spin–orbit shift"], "electron_barrier_eV": 0.79, "hole_barrier_eV": 1.2, "hse06_band_gap_eV": 1.99, "interface_energy_J_per_m2": 1.75, "interface_energy_with_no_reservoir_J_per_m2": 2.09, "values_are": "means over the cells", "cells_without_a_result": 0, "barrier_standard_error_eV": 0.14, "barrier_standard_error_is": "from the 0.14 eV by which such a contact's cells usually scatter", "chemical_potentials_against_the_elements_eV": {"Al": -0.63, "As": -0.63, "Mo": -0.32, "Si": -0.53}, "cells": [{"contact_face": "(110)", "contact_strains_percent": [-3.9, -5.3], "area_angstrom2": 91.1, "formula": "Al55As56Mo60Si30", "electron_barrier_eV": 0.79, "hole_barrier_eV": 1.2, "interface_energy_J_per_m2": 1.75, "rough_electron_barriers_at_the_semiconductors_upper_and_lower_faces_from_the_field_in_its_middle_eV": [0.67, 0.92], "k_mesh": [4, 2, 1], "largest_force_eV_per_angstrom": 0.077, "relaxation_settled": true, "thickest_mixed_layer_angstrom": 0.0, "contact_atoms": 90, "contact_atoms_over_3.6_angstrom_from_the_semiconductors": 60, "structure_from_the_learned_potential": {"lattice_angstrom": [[4.014, 5.676, 0.0], [-12.041, 5.676, 0.0], [-3.612, 4.697, 41.596]], "species": ["Si", "Mo", "Si", "Si", "Mo", "Si", "Si", "Si", "Mo", "Mo", "Mo", "Mo", "Mo", "Mo", "Mo", "Mo", "Mo", "Mo", "Si", "Mo", "Mo", "Mo", "Mo", "Mo", "Mo", "Si", "Si", "As", "As", "Al", "Al", "As", "Al", "As", "As", "As", "As", "Al", "Al", "As", "Al", "Al", "Al", "Al", "Al", "Al", "As", "As", "As", "As", "Al", "As", "Al", "As", "Al", "As", "Al", "As", "Al", "As", "Al", "As", "Al", "As", "Al", "As", "Al", "As", "Al", "As", "Al", "As", "Al", "As", "Al", "As", "Al", "As", "Al", "As", "Al", "As", "Al", "As", "Al", "As", "Al", "As", "Al", "As", "Al", "As", "Al", "As", "Al", "As", "Al", "As", "Al", "As", "Al", "As", "Al", "As", "Al", "As", "As", "As", "As", "As", "Al", "Al", "Al", "Al", "Al", "As", "Al", "Al", "As", "Al", "As", "As", "Al", "As", "As", "Al", "As", "Al", "As", "Al", "Al", "As", "As", "Al", "Al", "As", "Al", "As", "Si", "Mo", "Mo", "Mo", "Mo", "Mo", "Mo", "Si", "Si", "Mo", "Mo", "Mo", "Mo", "Mo", "Mo", "Mo", "Mo", "Mo", "Mo", "Si", "Mo", "Si", "Si", "Si", "Mo", "Si", "Si", "Mo", "Mo", "Mo", "Mo", "Mo", "Mo", "Si", "Si", "Si", "Mo", "Mo", "Mo", "Mo", "Mo", "Mo", "Si", "Si", "Si", "Si", "Si", "Si", "Mo", "Mo", "Mo", "Mo", "Mo", "Mo", "Si", "Si", "Si", "Mo", "Mo", "Mo", "Mo", "Mo", "Mo"], "cartesian_positions_angstrom": [[1.435, 6.66, -16.267], [1.645, 2.525, -16.278], [-4.861, 7.838, -16.233], [-11.554, 5.939, -16.247], [0.293, 4.395, -16.266], [-7.887, 8.544, -16.22], [-5.197, 4.755, -16.2], [-2.239, 4.074, -16.2], [-9.063, 6.282, -16.206], [-1.052, 6.3, -16.203], [-2.352, 8.204, -16.198], [-7.732, 4.413, -16.177], [-0.94, 2.099, -14.825], [-6.485, 6.67, -14.785], [2.846, 4.85, -14.776], [-3.615, 5.949, -14.714], [-6.27, 9.668, -14.681], [-3.811, 2.888, -14.663], [0.95, 3.41, -13.925], [-8.699, 8.01, -13.879], [-10.834, 6.49, -13.877], [0.729, 6.054, -13.865], [-4.121, 8.407, -13.826], [-1.436, 4.566, -13.799], [-5.952, 4.282, -13.763], [-1.697, 7.231, -13.762], [-8.386, 5.408, -13.682], [-3.718, 4.573, -12.453], [-7.906, 10.137, -12.45], [-6.368, 7.934, -12.406], [-2.112, 2.393, -12.399], [0.181, 4.572, -11.762], [-10.046, 8.468, -11.682], [-7.3, 3.723, -11.673], [-2.079, 7.3, -10.168], [-6.022, 7.04, -10.118], [-1.942, 1.536, -10.069], [-3.93, 5.709, -10.124], [-8.059, 11.322, -10.101], [-9.975, 6.916, -9.88], [-7.913, 5.501, -9.987], [-0.047, 5.985, -9.838], [-6.032, 8.47, -8.074], [-2.004, 8.482, -8.042], [-10.048, 8.499, -7.992], [-1.972, 2.908, -8.012], [-4.015, 4.274, -8.097], [-8.043, 9.902, -8.086], [0.029, 4.312, -8.022], [-8.035, 4.194, -7.956], [-8.028, 5.676, -6.021], [-6.021, 7.095, -6.021], [-4.014, 5.676, -6.021], [-2.007, 7.095, -6.021], [-12.041, 5.676, -6.021], [-10.034, 7.095, -6.021], [0.0, 5.676, -6.021], [-2.007, 1.419, -6.021], [-6.021, 8.514, -4.014], [-8.028, 4.257, -4.014], [-6.021, 2.838, -4.014], [-4.014, 4.257, -4.014], [-10.034, 8.514, -4.014], [-8.028, 9.934, -4.014], [-2.007, 2.838, -4.014], [0.0, 4.257, -4.014], [-8.028, 5.676, -2.007], [-6.021, 7.095, -2.007], [-4.014, 5.676, -2.007], [-2.007, 7.095, -2.007], [0.0, 0.0, -2.007], [-10.034, 7.095, -2.007], [0.0, 5.676, -2.007], [-2.007, 1.419, -2.007], [-6.021, 8.514, 0.0], [-8.028, 4.257, 0.0], [-6.021, 2.838, 0.0], [-4.014, 4.257, 0.0], [-10.034, 8.514, 0.0], [-8.028, 9.934, 0.0], [-2.007, 2.838, 0.0], [0.0, 4.257, 0.0], [-8.028, 5.676, 2.007], [-6.021, 7.095, 2.007], [-4.014, 5.676, 2.007], [-2.007, 7.095, 2.007], [-12.041, 5.676, 2.007], [-10.034, 7.095, 2.007], [0.0, 5.676, 2.007], [-2.007, 1.419, 2.007], [-6.021, 8.514, 4.014], [-8.028, 4.257, 4.014], [-6.021, 2.838, 4.014], [-4.014, 4.257, 4.014], [2.007, 2.838, 4.014], [-8.028, 9.934, 4.014], [-2.007, 2.838, 4.014], [0.0, 4.257, 4.014], [-8.028, 5.676, 6.021], [-6.021, 7.095, 6.021], [-4.014, 5.676, 6.021], [-2.007, 7.095, 6.021], [-12.041, 5.676, 6.021], [-10.034, 7.095, 6.021], [0.0, 5.676, 6.021], [-2.007, 1.419, 6.021], [-0.014, 4.203, 7.974], [-8.015, 4.281, 8.044], [-4.013, 4.279, 8.059], [-8.037, 9.927, 8.064], [-2.0, 8.545, 7.971], [-10.036, 8.5, 8.009], [-6.01, 8.525, 8.052], [-2.034, 2.809, 8.054], [-0.02, 5.598, 9.945], [-1.968, 7.073, 9.916], [-7.998, 5.752, 10.018], [-3.994, 5.731, 10.053], [-10.066, 7.054, 9.995], [-8.062, 11.312, 10.1], [-2.051, 1.358, 10.098], [-5.995, 7.182, 10.155], [-1.977, 8.636, 11.751], [-0.038, 4.115, 11.905], [-7.985, 4.345, 12.017], [-10.028, 8.417, 12.006], [-3.959, 4.316, 12.072], [-2.074, 2.756, 12.127], [-8.111, 9.93, 12.175], [-6.013, 8.628, 12.2], [-0.231, 5.622, 13.759], [-2.072, 7.388, 13.806], [-9.776, 6.827, 13.864], [-6.861, 5.143, 14.047], [-4.223, 5.082, 14.452], [-5.926, 7.455, 14.427], [3.419, 5.08, 14.486], [-2.079, 1.61, 14.511], [1.394, 2.559, 15.725], [-3.718, 7.337, 15.862], [-8.18, 7.027, 15.867], [-5.603, 3.258, 15.894], [-1.042, 3.641, 15.961], [-10.429, 5.514, 15.936], [1.095, 5.153, 15.96], [-8.06, 4.324, 15.974], [-1.297, 6.254, 16.002], [-0.499, 1.138, 16.777], [-3.428, 2.005, 16.835], [-5.916, 8.687, 16.84], [-8.754, 9.47, 16.859], [-3.194, 4.942, 16.917], [-6.081, 5.696, 16.932], [-10.022, 7.216, 18.233], [0.709, 3.419, 18.3], [-3.312, 9.106, 18.302], [-8.668, 5.317, 18.308], [1.891, 5.682, 18.307], [-1.956, 7.211, 18.356], [-1.785, 3.079, 18.328], [-4.469, 6.888, 18.322], [-4.817, 3.77, 18.337], [-0.616, 5.337, 18.362], [-7.512, 7.559, 18.325], [-7.152, 10.636, 18.331], [-3.418, 1.928, 19.736], [-6.105, 5.71, 19.715], [-8.784, 9.492, 19.726], [-0.51, 1.152, 19.712], [-3.184, 4.94, 19.749], [-5.872, 8.712, 19.735], [-1.296, 6.279, 20.721], [-7.997, 4.374, 20.685], [1.379, 2.475, 20.679], [1.105, 5.12, 20.789], [-5.594, 3.245, 20.787], [-8.278, 7.016, 20.783], [-1.016, 3.625, 20.796], [-3.709, 7.409, 20.788], [-10.393, 5.523, 20.782], [-1.965, 1.54, 21.847], [-4.65, 5.325, 21.847], [-7.331, 9.108, 21.847], [-3.308, 3.428, 21.85], [-5.996, 7.217, 21.846], [3.381, 5.324, 21.843], [-2.358, 5.511, 22.899], [-5.046, 9.306, 22.901], [0.32, 1.737, 22.905], [-0.23, 7.012, 22.907], [-6.943, 5.128, 22.89], [-9.612, 8.911, 22.915], [0.04, 4.367, 23.006], [-2.643, 8.162, 22.964], [-9.333, 6.272, 23.004], [-1.848, 3.037, 23.982], [-4.533, 6.83, 23.948], [-7.203, 10.609, 23.958], [-4.768, 3.816, 23.949], [-7.448, 7.607, 23.974], [1.928, 5.706, 23.964]]}, "structure_relaxed_in_r2scan": {"lattice_angstrom": [[4.014, 5.676, 0.0], [-12.041, 5.676, 0.0], [-3.601, 4.708, 41.638]], "species": ["Si", "Mo", "Si", "Si", "Mo", "Si", "Si", "Si", "Mo", "Mo", "Mo", "Mo", "Mo", "Mo", "Mo", "Mo", "Mo", "Mo", "Si", "Mo", "Mo", "Mo", "Mo", "Mo", "Mo", "Si", "Si", "As", "As", "Al", "Al", "As", "Al", "As", "As", "As", "As", "Al", "Al", "As", "Al", "Al", "Al", "Al", "Al", "Al", "As", "As", "As", "As", "Al", "As", "Al", "As", "Al", "As", "Al", "As", "Al", "As", "Al", "As", "Al", "As", "Al", "As", "Al", "As", "Al", "As", "Al", "As", "Al", "As", "Al", "As", "Al", "As", "Al", "As", "Al", "As", "Al", "As", "Al", "As", "Al", "As", "Al", "As", "Al", "As", "Al", "As", "Al", "As", "Al", "As", "Al", "As", "Al", "As", "Al", "As", "Al", "As", "As", "As", "As", "As", "Al", "Al", "Al", "Al", "Al", "As", "Al", "Al", "As", "Al", "As", "As", "Al", "As", "As", "Al", "As", "Al", "As", "Al", "Al", "As", "As", "Al", "Al", "As", "Al", "As", "Si", "Mo", "Mo", "Mo", "Mo", "Mo", "Mo", "Si", "Si", "Mo", "Mo", "Mo", "Mo", "Mo", "Mo", "Mo", "Mo", "Mo", "Mo", "Si", "Mo", "Si", "Si", "Si", "Mo", "Si", "Si", "Mo", "Mo", "Mo", "Mo", "Mo", "Mo", "Si", "Si", "Si", "Mo", "Mo", "Mo", "Mo", "Mo", "Mo", "Si", "Si", "Si", "Si", "Si", "Si", "Mo", "Mo", "Mo", "Mo", "Mo", "Mo", "Si", "Si", "Si", "Mo", "Mo", "Mo", "Mo", "Mo", "Mo"], "cartesian_positions_angstrom": [[1.418, 6.646, -16.293], [1.644, 2.526, -16.284], [-4.854, 7.835, -16.274], [-11.557, 5.976, -16.286], [0.294, 4.394, -16.281], [-7.893, 8.51, -16.268], [-5.206, 4.73, -16.232], [-2.237, 4.067, -16.223], [-9.063, 6.279, -16.234], [-1.067, 6.286, -16.193], [-2.361, 8.195, -16.207], [-7.736, 4.42, -16.155], [-0.982, 2.097, -14.783], [-6.467, 6.68, -14.772], [2.891, 4.797, -14.8], [-3.605, 5.908, -14.721], [-6.272, 9.719, -14.79], [-3.822, 2.876, -14.69], [0.948, 3.41, -13.934], [-8.699, 8.016, -13.902], [-10.798, 6.472, -13.896], [0.745, 6.063, -13.893], [-4.126, 8.348, -13.893], [-1.42, 4.53, -13.818], [-5.961, 4.282, -13.799], [-1.692, 7.228, -13.763], [-8.395, 5.402, -13.671], [-3.733, 4.551, -12.442], [-7.851, 10.103, -12.404], [-6.291, 7.999, -12.397], [-2.21, 2.382, -12.364], [0.2, 4.603, -11.783], [-10.026, 8.518, -11.686], [-7.492, 3.945, -11.793], [-2.022, 7.287, -10.21], [-6.014, 7.055, -10.116], [-1.963, 1.532, -10.043], [-3.892, 5.721, -10.114], [-8.087, 11.312, -10.104], [-10.022, 6.953, -9.872], [-7.954, 5.58, -9.972], [-0.055, 5.95, -9.792], [-6.021, 8.476, -8.076], [-2.002, 8.458, -8.079], [-10.04, 8.514, -7.979], [-1.986, 2.907, -8.004], [-4.025, 4.274, -8.083], [-8.031, 9.911, -8.07], [0.03, 4.287, -7.995], [-8.023, 4.202, -7.971], [-8.028, 5.676, -6.021], [-6.021, 7.095, -6.021], [-4.014, 5.676, -6.021], [-2.007, 7.095, -6.021], [-12.041, 5.676, -6.021], [-10.034, 7.095, -6.021], [0.0, 5.676, -6.021], [-2.007, 1.419, -6.021], [-6.021, 8.514, -4.014], [-8.028, 4.257, -4.014], [-6.021, 2.838, -4.014], [-4.014, 4.257, -4.014], [-10.034, 8.514, -4.014], [-8.028, 9.934, -4.014], [-2.007, 2.838, -4.014], [0.0, 4.257, -4.014], [-8.028, 5.676, -2.007], [-6.021, 7.095, -2.007], [-4.014, 5.676, -2.007], [-2.007, 7.095, -2.007], [0.0, 0.0, -2.007], [-10.034, 7.095, -2.007], [0.0, 5.676, -2.007], [-2.007, 1.419, -2.007], [-6.021, 8.514, 0.0], [-8.028, 4.257, 0.0], [-6.021, 2.838, 0.0], [-4.014, 4.257, 0.0], [-10.034, 8.514, 0.0], [-8.028, 9.934, 0.0], [-2.007, 2.838, 0.0], [0.0, 4.257, 0.0], [-8.028, 5.676, 2.007], [-6.021, 7.095, 2.007], [-4.014, 5.676, 2.007], [-2.007, 7.095, 2.007], [-12.041, 5.676, 2.007], [-10.034, 7.095, 2.007], [0.0, 5.676, 2.007], [-2.007, 1.419, 2.007], [-6.021, 8.514, 4.014], [-8.028, 4.257, 4.014], [-6.021, 2.838, 4.014], [-4.014, 4.257, 4.014], [2.007, 2.838, 4.014], [-8.028, 9.934, 4.014], [-2.007, 2.838, 4.014], [0.0, 4.257, 4.014], [-8.028, 5.676, 6.021], [-6.021, 7.095, 6.021], [-4.014, 5.676, 6.021], [-2.007, 7.095, 6.021], [-12.041, 5.676, 6.021], [-10.034, 7.095, 6.021], [0.0, 5.676, 6.021], [-2.007, 1.419, 6.021], [-0.012, 4.209, 7.973], [-8.017, 4.288, 8.043], [-4.012, 4.283, 8.051], [-8.033, 9.921, 8.05], [-2.001, 8.547, 7.976], [-10.038, 8.496, 8.019], [-6.007, 8.521, 8.057], [-2.033, 2.813, 8.052], [-0.02, 5.609, 9.947], [-1.971, 7.082, 9.92], [-7.994, 5.751, 10.027], [-3.995, 5.728, 10.053], [-10.068, 7.054, 10.004], [-8.06, 11.3, 10.092], [-2.041, 1.355, 10.072], [-5.993, 7.182, 10.15], [-1.98, 8.638, 11.766], [-0.061, 4.12, 11.894], [-7.99, 4.352, 12.022], [-10.048, 8.429, 12.016], [-3.953, 4.306, 12.052], [-2.087, 2.725, 12.119], [-8.123, 9.934, 12.168], [-6.017, 8.617, 12.215], [-0.227, 5.624, 13.766], [-2.094, 7.364, 13.815], [-9.828, 6.837, 13.889], [-6.839, 5.109, 14.058], [-4.229, 5.101, 14.421], [-5.932, 7.406, 14.41], [3.491, 5.152, 14.471], [-2.062, 1.581, 14.452], [1.392, 2.557, 15.73], [-3.711, 7.319, 15.89], [-8.191, 7.054, 15.876], [-5.609, 3.263, 15.883], [-1.02, 3.629, 15.972], [-10.437, 5.497, 15.986], [1.102, 5.162, 15.975], [-8.054, 4.352, 15.966], [-1.302, 6.254, 16.014], [-0.503, 1.188, 16.855], [-3.392, 1.965, 16.839], [-5.905, 8.674, 16.846], [-8.725, 9.494, 16.838], [-3.247, 4.962, 16.892], [-6.074, 5.689, 16.974], [-10.021, 7.221, 18.242], [0.713, 3.419, 18.315], [-3.307, 9.108, 18.287], [-8.66, 5.316, 18.309], [1.88, 5.665, 18.346], [-1.955, 7.21, 18.368], [-1.786, 3.115, 18.359], [-4.46, 6.914, 18.355], [-4.818, 3.742, 18.341], [-0.617, 5.339, 18.358], [-7.52, 7.555, 18.346], [-7.139, 10.642, 18.371], [-3.399, 1.93, 19.721], [-6.088, 5.714, 19.73], [-8.783, 9.49, 19.72], [-0.51, 1.158, 19.706], [-3.194, 4.946, 19.729], [-5.883, 8.721, 19.732], [-1.292, 6.283, 20.709], [-7.993, 4.374, 20.671], [1.382, 2.48, 20.694], [1.1, 5.142, 20.848], [-5.595, 3.265, 20.82], [-8.278, 7.027, 20.821], [-0.998, 3.63, 20.843], [-3.69, 7.42, 20.838], [-10.379, 5.519, 20.833], [-1.956, 1.547, 21.867], [-4.64, 5.337, 21.878], [-7.326, 9.109, 21.88], [-3.298, 3.44, 21.854], [-5.987, 7.224, 21.867], [3.388, 5.327, 21.858], [-2.337, 5.519, 22.886], [-5.03, 9.315, 22.887], [0.327, 1.735, 22.904], [-0.232, 7.034, 22.89], [-6.952, 5.139, 22.884], [-9.615, 8.927, 22.903], [0.048, 4.372, 23.046], [-2.63, 8.173, 23.0], [-9.329, 6.279, 23.051], [-1.848, 3.051, 24.018], [-4.53, 6.852, 24.014], [-7.215, 10.617, 24.001], [-4.752, 3.824, 24.001], [-7.435, 7.609, 24.02], [1.94, 5.708, 24.006]]}}], "notes_on_the_results": {"notes": ["the search could add or remove atoms at the chemical potentials given, as if from a reservoir, and the interface energy includes what that gained; had the two crystals been their only source, with pure elements left over, the same cells would give 2.09 J/m², or less if those elements reacted in turn"]}, "run_times": ["structure search with the learned potential PET-MAD (201 atoms): 1,045 s on 16 vCPUs (AMD EPYC).", "r²SCAN relaxation in our DFT code (201 atoms): 327 s on 16 vCPUs (AMD EPYC).", "r²SCAN single point in our DFT code (201 atoms): 1,509 s on 60 vCPUs (Intel Xeon)."]}